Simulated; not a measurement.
{"formula": "SrCaPdAl", "space_group": "R3m", "property": "orbital make-up of the electronic states", "method": {"name": "r²SCAN+rVV10, with Löwdin's projections of the states", "program": "our DFT code", "known_error": "In our tests on 61 crystals, our DFT code and VASP agreed within 0.05 eV on a centre and 1 point on a share nine times in ten, but another choice of orbitals often changes a share by 10 to 60% of itself, and typically moves a centre by 0.1 eV, or by 0.3 for an early metal's d and 0.7 for a metal's p."}, "notes": ["Our DFT code projects the states on free atoms' orbitals, made orthogonal by Löwdin's method, and our own script averages over energy, so counts and shares are approximate.", "A shell's centre is the mean energy of the middle 80% of its filled states, over all its element's atoms, and its marks are the means around their 10% and 90% points. Its count includes its share of the bonds, so a formally empty shell has one too.", "Energies are from the Fermi level, and states are counted down to −12 eV, or −17 for Al 3p. A shell may have gaps between its marks, so its centre is a mean and needn't be a level. Weight in a distant band can pull a mark far out, and the centre too.", "Densities of states are of both spins, and are converged to about 5%, except beside narrow peaks and in dips. Those at the Fermi level are averaged over about 0.1 eV, so beside a steep edge they take in its tail.", "The rest of the states lies in shells that aren't named, such as most elements' outer s, or in no orbital, as between the atoms. Most metals' empty p shells aren't projected on, so their neighbours' counts and shares take in part of that weight.", "The empty d shells of Sr and Ca are projected on for the shares, and not for the counts.", "The d shells of Sr and Ca are wide enough to take in part of the neighbours' states, so their weight at the Fermi level can be too high."], "structure": {"cell": {"a": 4.327, "c": 23.382}, "sites": [["Sr", "3a", 0, 0, 0], ["Ca", "3a", 0, 0, 0.1778], ["Pd", "3a", 0, 0, 0.4278], ["Al", "3a", 0, 0, 0.7614]], "relaxed_in": "r²SCAN+rVV10", "starting_structure": "a calculated one from the Alexandria database"}, "values": {"filled_shells": {"Pd 4d": {"electrons_per_atom": 9.5, "centre_eV": -3.48, "lower_mark_eV": -4.3, "upper_mark_eV": -2.7}, "Al 3p": {"electrons_per_atom": 2.6, "centre_eV": -2.1, "lower_mark_eV": -4.1, "upper_mark_eV": -0.2}}, "states_at_the_fermi_level_per_eV_per_atom": 0.72, "mean_states_per_eV_per_atom_in_ranges_from_the_fermi_level": {"−1.5 to 0 eV": 0.52, "−0.3 to 0 eV": 0.7, "0 to 0.3 eV": 0.88, "0 to 1.5 eV": 0.88}, "shares_at_the_fermi_level_percent": {"Al 3p": 35, "Sr 4d": 23, "Ca 3d": 16, "Pd 4d": 7, "the rest": 20}, "states_at_the_fermi_level_per_eV_per_atom_of_its_element": {"Sr 4d": 0.65, "Ca 3d": 0.46, "Pd 4d": 0.19, "Al 3p": 0.99}}, "ground_state": {"method": "r²SCAN+rVV10", "program": "our DFT code", "energy_above_hull_meV_per_atom": 88, "magnetic_order": "none"}, "notes_on_the_results": {"notes": ["Within 1.5 eV of the Fermi level the density of states, per eV and atom and averaged over about 0.1 eV, is highest (1.27) at +1.35 eV. Within 1.5 eV of the Fermi level it is lowest (0.26) at −1.45 eV."]}, "run_times": {"this_property": ["Our DFT code, r²SCAN+rVV10 single point with density of states, 2 runs (4 atoms, 10×10×10 k-mesh, 18×18×18 k-mesh for the density of states): 18 to 26 s each on 16 vCPUs (AMD EPYC).", "Of these, the runs added for the analysis of the shells (methods run: r²SCAN+rVV10) used 6.9 vCPU-minutes.", "Of these, the runs added for the analysis of the Fermi level (methods run: r²SCAN+rVV10) used 4.8 vCPU-minutes.", "A calculation may also rest on runs that weren't added for it."]}}